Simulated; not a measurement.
{"formula": "Cu2GaAl", "space_group": "Pmmn", "property": "relaxed structure and formation energy", "method": {"name": "r²SCAN", "program": "dft", "known_error": "On alloys and other crystals with few anions or none in our tests, it missed measured formation enthalpies by 0.05 eV per atom and volumes by 1.5% on average. Its competing phases and elements may have used any of our builds. Put on one zero, their energies agreed within 0.13 meV per atom in nine of ten, but about one magnetic run in fifty ended in another state."}, "notes": ["A learned potential took the relaxation's first steps, and DFT finished it. No distortion of lower symmetry was looked for, except any that an order of spins or orbitals brings, so the crystal may be unstable against one.", "The hull is built from a list of measured and predicted phases of these elements, in the same method. Most of those were relaxed by a learned potential and then loosely by DFT, which in a few left the potential's cell as it was.", "In our tests the cohesive energies of 22 transition metals missed by 0.4 eV per atom on average, and a compound carries its elements' errors in proportion.", "The states at the Fermi level are averaged over about 0.1 eV.", "The formation energy is relative to fcc Cu, α-Ga and fcc Al.", "Our list of phases has no other structure of this formula, so none was compared."], "values": {"formation_energy_eV_per_atom": -0.114, "energy_above_hull_meV_per_atom": 70, "cohesive_energy_eV_per_atom": 3.67, "band_gap_eV": 0.0, "states_at_fermi_level_per_eV_per_atom": 0.16, "unenhanced_sommerfeld_coefficient_mJ_per_K2_per_mol_of_atoms": 0.38, "density_g_per_cm3": 7.1, "volume_Å3_per_atom": 13.09, "magnetic_order": "none", "dimensions_of_bonding": 3, "is_polar": false, "nearest_neighbours_Å": {"Cu–Ga": 2.56, "Cu–Al": 2.58}, "neighbours": {"Cu": "4 Ga (1 at 2.56, 2 at 2.64 and 1 at 2.67 Å), 4 Al (1 at 2.58, 1 at 2.64 and 2 at 2.65 Å) and 4 Cu (1 at 2.64, 1 at 2.67 and 2 at 2.68 Å) [anticuboctahedron]", "Ga": "8 Cu (2 at 2.56, 4 at 2.64 and 2 at 2.67 Å) and 4 Al (2 at 2.65 and 2 at 2.74 Å) [anticuboctahedron]", "Al": "8 Cu (2 at 2.58, 2 at 2.64 and 4 at 2.65 Å) and 4 Ga (2 at 2.65 and 2 at 2.74 Å) [anticuboctahedron]"}, "shortest_distances_of_other_pairs_Å": {"Al–Al": 3.8, "Ga–Ga": 3.83}, "lowest_mixture_of_other_formulas": [{"formula": "CuGa2", "space_group": "Fm-3m", "share_of_atoms": 0.375, "formation_energy_eV_per_atom": -0.099, "structure_is_by_analogy": true}, {"formula": "Cu9Al4", "space_group": "P-43m", "share_of_atoms": 0.325, "formation_energy_eV_per_atom": -0.23, "structure_is_from": "the Materials Project"}, {"formula": "CuAl", "space_group": "C2/m", "share_of_atoms": 0.3, "formation_energy_eV_per_atom": -0.238, "structure_is_from": "the Materials Project"}], "energy_above_that_mixture_meV_per_atom": 70}, "structure": {"origin_choice": 2, "cell": {"a": 4.378, "b": 5.309, "c": 4.506}, "sites": [["Cu", "4e", 0.25, 0.501, 0.1725], ["Ga", "2a", 0.25, 0.25, 0.6861], ["Al", "2b", 0.25, 0.75, 0.6802]], "relaxed_in": "r²SCAN", "before_relaxation": {"source": "a calculated one from the Open Quantum Materials Database", "space_group": "Pmmn", "origin_choice": 2, "cell": {"a": 4.432, "b": 5.39, "c": 4.529}, "sites": [["Cu", "4e", 0.25, 0.5009, 0.1735], ["Ga", "2a", 0.25, 0.25, 0.6855], ["Al", "2b", 0.25, 0.75, 0.6832]]}}, "notes_on_the_results": {"notes": ["The CuGa₂ in the mixture lies 21 meV per atom below a measured form, which is in space group P4/mmm (COD 1524302).", "No lower state came from starting with parallel spins."]}, "run_times": {"relaxation_and_ground_state": ["The learned potential PET-MAD, first guess at the structure, which DFT may not use (8 atoms): 11 s on 4 vCPUs (Intel Xeon).", "r²SCAN single point, 5 runs (8 atoms): from 8 s (96 k-points, spin-polarised) to 19 s (300 k-points, spin-polarised, light settings) on 4 vCPUs (AMD EPYC), summing to 71 s.", "r²SCAN relaxation, 2 runs (8 atoms): 11 s (360 k-points, 7 steps) and 13 s (864 k-points, 5 steps) on 16 vCPUs (AMD EPYC).", "r²SCAN single point with band energies (8 atoms, 420 k-points, bands at 354 k-points): 9 s on 16 vCPUs (AMD EPYC).", "Together these used 14 vCPU-minutes."]}}